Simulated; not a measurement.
{"formula": "Sr3ZnAl3Ge2", "space_group": "P-62m", "property": "relaxed structure and formation energy", "method": {"name": "r²SCAN", "program": "dft", "known_error": "On alloys and other crystals with few anions or none in our tests, it missed measured formation enthalpies by 0.05 eV per atom and volumes by 1.5% on average. Its competing phases and elements may have used any of our builds. Put on one zero, their energies agreed within 0.13 meV per atom in nine of ten, but about one magnetic run in fifty ended in another state."}, "notes": ["A learned potential took the relaxation's first steps, and DFT finished it. No distortion of lower symmetry was looked for, except any that an order of spins or orbitals brings, so the crystal may be unstable against one.", "The hull is built from a list of measured and predicted phases of these elements, in the same method. Most of those were relaxed by a learned potential and then loosely by DFT, which in a few left the potential's cell as it was.", "The states at the Fermi level are averaged over about 0.1 eV.", "The formation energy is relative to fcc Sr (ferromagnetic in r²SCAN, unlike the real metal; the moments lower that metal by about 8 meV per Sr atom), hcp Zn, fcc Al and diamond Ge.", "Our list of phases has no other structure of this formula, so none was compared."], "values": {"formation_energy_eV_per_atom": -0.413, "energy_above_hull_meV_per_atom": 109, "cohesive_energy_eV_per_atom": 3.23, "band_gap_eV": 0.0, "states_at_fermi_level_per_eV_per_atom": 0.33, "unenhanced_sommerfeld_coefficient_mJ_per_K2_per_mol_of_atoms": 0.78, "density_g_per_cm3": 4.32, "volume_Å3_per_atom": 23.68, "magnetic_order": "none", "dimensions_of_bonding": 3, "is_polar": false, "nearest_neighbours_Å": {"Al–Ge": 2.87, "Zn–Al": 2.87, "Sr–Zn": 3.07}, "neighbours": {"Sr": "1 Zn at 3.07 Å, 4 Ge at 3.17 Å, 6 Al (2 at 3.42 and 4 at 3.52 Å) and 4 Sr at 3.80 Å", "Zn": "6 Al at 2.87 Å and 3 Sr at 3.07 Å", "Al": "2 Zn at 2.87 Å, 2 Ge at 2.87 Å, 2 Al at 2.98 Å and 6 Sr (2 at 3.42 and 4 at 3.52 Å)", "Ge": "3 Al at 2.87 Å and 6 Sr at 3.17 Å"}, "lowest_mixture_of_other_formulas": [{"formula": "Sr3Al2Ge2", "space_group": "Immm", "share_of_atoms": 0.389, "formation_energy_eV_per_atom": -0.602, "structure_is_from": "the Materials Project"}, {"formula": "SrZnAl3", "space_group": "I4mm", "share_of_atoms": 0.278, "formation_energy_eV_per_atom": -0.316, "structure_is_by_analogy": true}, {"formula": "Sr3ZnAl2Ge3", "space_group": "P-62m", "share_of_atoms": 0.25, "formation_energy_eV_per_atom": -0.592, "structure_is_from": "our own calculations"}, {"formula": "SrZnGe", "space_group": "P6_3/mmc", "share_of_atoms": 0.083, "formation_energy_eV_per_atom": -0.63, "structure_is_by_analogy": true}], "energy_above_that_mixture_meV_per_atom": 109}, "structure": {"cell": {"a": 7.324, "c": 4.587}, "sites": [["Sr", "3f", 0.4194, 0, 0], ["Zn", "1a", 0, 0, 0], ["Al", "3g", 0.7652, 0, 0.5], ["Ge", "2d", "1/3", "2/3", 0.5]], "relaxed_in": "r²SCAN", "before_relaxation": {"source": "a calculated one from the Alexandria database", "space_group": "P-62m", "cell": {"a": 7.326, "c": 4.649}, "sites": [["Sr", "3f", 0.4198, 0, 0], ["Zn", "1a", 0, 0, 0], ["Al", "3g", 0.7637, 0, 0.5], ["Ge", "2d", "1/3", "2/3", 0.5]]}}, "notes_on_the_results": {"notes": ["No lower state came from starting with parallel or opposed spins."]}, "run_times": {"relaxation_and_ground_state": ["The learned potential PET-MAD, first guess at the structure, which DFT may not use (9 atoms): 11 s on 4 vCPUs (AMD EPYC).", "r²SCAN single point, 8 runs: from 5 s (9 atoms, 200 k-points, light settings) to 19 s (9 atoms, 200 k-points, spin-polarised, light settings) on 4 vCPUs, summing to 89 s.", "r²SCAN single point, 3 runs (18 atoms, 144 k-points, spin-polarised, light settings): 18 to 19 s each on 16 vCPUs, summing to 55 s.", "r²SCAN relaxation (9 atoms, 200 k-points, 4 steps): 14 s on 4 vCPUs (Intel Xeon).", "r²SCAN single point with band energies (9 atoms, 243 k-points, bands at 108 k-points): 12 s on 16 vCPUs (AMD EPYC).", "Together these used 25 vCPU-minutes."]}}